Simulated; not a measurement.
{"formula": "GeMoO2", "space_group": "P2/c", "property": "relaxed structure and formation energy", "method": {"name": "r²SCAN+U (U = 2.7 eV on Mo)", "program": "our DFT code", "known_error": "On oxides and halides with a U in our tests, it missed measured formation enthalpies by 0.03 eV per atom and volumes by 1% on average. Its competing phases and elements may have used any of our builds. Put on one zero, their energies agreed within 0.13 meV per atom in nine of ten, but about one magnetic run in fifty ended in another state."}, "notes": ["DFT took every step of the relaxation. No distortion of lower symmetry was looked for, except any that an order of spins or orbitals brings, so the crystal may be unstable against one.", "The hull is built from a list of measured and predicted phases of these elements, in the same method. Most of those were relaxed by a learned potential and then loosely by DFT, which in a few left the potential's cell as it was.", "The energies of the metals with a U, and of O₂, F₂ and Cl₂, each have a shift that is fitted to measured formation enthalpies.", "The states at the Fermi level are averaged over about 0.1 eV.", "The formation energy is relative to diamond Ge, Mo's fitted energy and O₂'s fitted energy.", "Our list of phases has no other structure of this formula, so none was compared.", "In r²SCAN+U, our DFT code puts Mo₂O₃, of which our lists have no measured sample, 0.2 eV per Mo below a mixture of Mo and MoO₂, with the metal at its fitted energy. VASP, whose U acts on other orbitals, puts it 0.1 eV above. So the energy of a reaction in which trivalent Mo changes its valence is unsure by a few tenths of an eV per Mo, which can bear on the energy above the hull.", "r²SCAN+U can choose the wrong magnetic order, or give one to a crystal that really has none."], "caution": "Some of these results are doubtful; see the notes after them.", "values": {"formation_energy_eV_per_atom": -1.353, "energy_above_hull_meV_per_atom": 210, "band_gap_eV": 0.0, "states_at_fermi_level_per_eV_per_atom": 0.14, "unenhanced_sommerfeld_coefficient_mJ_per_K2_per_mol_of_atoms": 0.33, "density_g_per_cm3": 6.15, "volume_Å3_per_atom": 13.53, "magnetic_order": "antiferromagnetic", "kind_of_order_is_decided_in_this_method": true, "net_moment_μB_per_formula_unit": 0.0, "dimensions_of_bonding": 3, "is_polar": false, "nearest_neighbours_Å": {"Ge–O": 2.12, "Mo–O": 2.12}, "neighbours": {"Ge": "2 O at 2.12 Å (169° apart)", "Mo": "6 O (2 at 2.12 and 4 at 2.13 Å) [MoO₆ octahedron, angles 82 to 98°]", "O": "1 Ge at 2.12 Å and 3 Mo (1 at 2.12 and 2 at 2.13 Å)"}, "shortest_distances_of_other_pairs_Å": {"Ge–Ge": 2.88, "Mo–Mo": 3.04, "Ge–Mo": 3.63}, "lowest_mixture_of_other_formulas": [{"formula": "Mo2O3", "space_group": "R-3c", "share_of_atoms": 0.625, "formation_energy_eV_per_atom": -1.926, "structure_is_by_analogy": true}, {"formula": "GeO2", "space_group": "P4_2/mnm", "share_of_atoms": 0.188, "formation_energy_eV_per_atom": -1.917, "structure_is_from": "the Materials Project"}, {"formula": "Ge", "share_of_atoms": 0.188}], "energy_above_that_mixture_meV_per_atom": 210}, "structure": {"cell": {"a": 6.772, "b": 3.057, "c": 5.443, "beta": 106.16}, "sites": [["Ge", "2e", 0, 0.1539, 0.25], ["Mo", "2f", 0.5, 0.7225, 0.25], ["O", "4g", 0.324, 0.2206, 0.3614]], "relaxed_in": "r²SCAN+U (U = 2.7 eV on Mo)", "before_relaxation": {"source": "a calculated one from the Alexandria database", "space_group": "R-3m", "cell": {"a": 3.089, "c": 19.852}, "sites": [["Ge", "3a", 0, 0, 0], ["Mo", "3b", 0, 0, 0.5], ["O", "6c", 0, 0, 0.1072]]}}, "notes_on_the_results": {"notes": ["The crystal's relaxation began in space group R-3m with 4 atoms in the primitive cell, and didn't keep that symmetry.", "Through its 6 O, Mo shares edges with 6 Mo. That count leaves out Ge.", "Started from a learned potential's guess instead, DFT relaxes the crystal into another form, which isn't clearly lower.", "Against the structure on which the magnetic orders were first compared, the lowest one's relaxation strains the crystal by up to 4.9% and shifts atoms by up to 0.31 Å.", "Occupations of the d shells' natural orbitals, out of 1 for each spin, with U = 2.7 eV on Mo: Mo, majority 0.97 × 2, 0.96, 0.31, 0.30 and minority 0.26 × 2, 0.13 × 2, 0.11.", "The electrons with a U may settle in several states, and this is the lowest that a search found in this cell.", "A U works against bonds between atoms of Mo or W, and favours moments in their place. In our tests the U stretched the Mo–Mo pairs of four halides 0.6 to 0.7 Å beyond their measured lengths, which r²SCAN alone missed by 0.2 to 0.3. It stretched two other crystals' by 0.2, and left several as they were. In this crystal, atoms of Mo or W have moments, and their polyhedra share edges or faces. Not all such neighbours really bond. But if these do, their moments, their couplings and the gap may be false, and a form with shorter bonds may be more stable. An oxide may also seem much more stable than it is: of 36 with such moments, the U lowered the energy above the hull in 28, and by over 100 meV per atom in 11.", "The crystal comes out as a metal with its U, which suits insulators: a U favours moments, and an order of charges or orbitals that would open a gap can be missed."]}, "run_times": {"relaxation_and_ground_state": ["The learned potential PET-MAD, first guess at the structure, which DFT may not use (4 atoms): 12 s on 4 vCPUs (Intel Xeon).", "Our DFT code, r²SCAN+U single point, 46 runs: from 3 s (4 atoms, 392 k-points, spin-polarised, light settings) to 2.1 min (8 atoms, 800 k-points, spin-polarised) on 4 vCPUs, summing to 11 min.", "Our DFT code, r²SCAN+U single point, 8 runs (spin-polarised, light settings): from 7 s (16 atoms, 96 k-points) to 17 s (16 atoms, 128 k-points) on 16 vCPUs, summing to 89 s.", "Our DFT code, r²SCAN+U single point, 3 runs (spin-polarised): from 4 s (8 atoms, 3,136 k-points) to 7 s (16 atoms, 1,568 k-points) on one H100 GPU, summing to 16 s.", "Our DFT code, r²SCAN+U search for the lowest filling of the orbitals, 6 runs (spin-polarised, light settings): from 2 s (4 atoms, 49 k-points) to 67 s (4 atoms, 54 k-points) on 4 vCPUs, summing to 2.5 min.", "Our DFT code, r²SCAN+U relaxation, 11 runs (spin-polarised): from 7 s (4 atoms, 338 k-points, 5 steps) to 98 s (4 atoms, 845 k-points, 13 steps) on 4 vCPUs, summing to 9.0 min.", "Our DFT code, r²SCAN+U relaxation, 4 runs (spin-polarised): from 12 s (8 atoms, 384 k-points, 7 steps) to 41 s (16 atoms, 168 k-points, 8 steps) on 16 vCPUs, summing to 93 s.", "Our DFT code, r²SCAN+U relaxation, 7 runs (spin-polarised): from 6 s (4 atoms, 4,624 k-points, 4 steps) to 13 s (16 atoms, 1,568 k-points, 7 steps) on one H100 GPU, summing to 55 s.", "Our DFT code, r²SCAN+U single point with band energies (16 atoms, 1,568 k-points, bands at 268 k-points, spin-polarised): 74 s on 16 vCPUs (Intel Xeon 6975P-C).", "Together these used 2.7 vCPU-hours and 71 s of an H100."]}}